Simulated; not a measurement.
{"material": "amorphous La₀.₆Zn₀.₄O₁.₃ on GaN", "family": "amorphous insulators on GaN and silicon carbide", "design": {"channel": "GaN", "host": "La", "guest": "Zn", "share": 0.4, "nitrogen": 0}, "what": "one periodic stack of amorphous La₀.₆Zn₀.₄O₁.₃ and GaN(0001), with two interfaces", "formula": "Ga120La28Zn19H18N120O70", "method": "Quenched from the melt with the learned potential PET-MAD, and partly relaxed in r²SCAN with the channel's inner planes held. The barriers use this stack's line-up, HSE06 edges for the channel, and dielectric-dependent PBE0 edges for the vibrating glass. The channel is two mirrored halves, whose backs are capped with hydrogen and face each other across a gap.", "check_against_measurements": {"summary": "Barriers for holes were compared with 18 photoemission values from three groups, mostly of simple oxides on GaN. A change of insulator within one group's values was 0.63 eV off, against 1.03 eV for predicting no change, but among the metal oxides alone it was hardly better than predicting no change. Barriers for electrons failed the same check (1.6 eV off, no better than no change), and oxynitrides, the interface's own dipole and the other properties are unchecked.", "properties": {"barrier for holes": {"bar": "missed, with an error in a change of 0.63 eV, where 0.5 was allowed and predicting no change gives 1.03", "least_change_taken_as_resolved": "0.65 eV"}}, "failed": {"barrier for electrons": "an error in a change of 1.63 eV, against a bar of 0.50 and 1.60 for predicting no change"}}, "caveats": ["The hybrid's gaps of these glasses can miss those of real films by about 2 eV either way. Silica's is 9.9 eV against a measured 8.9 (Afanas'ev and Stesmans, 2000), and MgO's barriers on GaN are 2.3 eV for holes and 0.1 for electrons, against a measured 1.2 and 2.8 (Supardan and colleagues, 2019)."], "caution": "Some of these results are doubtful; see the notes after them.", "against_photoemission": "This very pair wasn't compared. In the check's La₂O₃ on GaN, the barrier for holes is 0.97 eV below one group's measured value. This design may miss by another amount.", "quench_ps": 13.8, "barriers_ev": {"electrons": 0.522, "holes": 0.871}, "r2scan_gap_at_one_k_point_ev": 2.267, "largest_force_left_ev_angstrom": 0.377, "structure_from_learned_potential": {"lattice_angstrom": [[9.567, 5.524, 0.0], [-9.567, 5.524, 0.0], [0.0, 0.0, 47.393]], "sites_fractional": [["Ga", 0.9994, 0.5005, 0.5918], ["Ga", 0.1725, 0.8342, 0.5934], ["Ga", 0.0005, 0.9926, 0.5935], ["Ga", 0.1651, 0.3309, 0.5847], ["Ga", 0.336, 0.6639, 0.5928], ["Ga", 0.3315, 0.1785, 0.5915], ["Ga", 0.5091, 0.5018, 0.5928], ["Ga", 0.6694, 0.8397, 0.5915], ["Ga", 0.5008, 0.0018, 0.5919], ["Ga", 0.6652, 0.3308, 0.5918], ["Ga", 0.8396, 0.6664, 0.5909], ["Ga", 0.8328, 0.1642, 0.5913], ["N", 0.1703, 0.6655, 0.5789], ["N", 0.334, 0.0074, 0.5798], ["N", 0.1598, 0.1618, 0.5775], ["N", 0.3374, 0.4972, 0.5793], ["N", 0.4991, 0.8323, 0.5788], ["N", 0.5033, 0.3365, 0.5779], ["N", 0.6712, 0.6714, 0.5789], ["N", 0.8378, 0.0, 0.5785], ["N", 0.6674, 0.1662, 0.578], ["N", 0.8322, 0.4969, 0.5781], ["N", 0.0059, 0.8315, 0.5784], ["N", 0.9999, 0.334, 0.5779], ["Ga", 0.1672, 0.667, 0.5376], ["Ga", 0.3331, 0.0007, 0.5379], ["Ga", 0.1656, 0.1639, 0.5361], ["Ga", 0.3358, 0.5016, 0.5367], ["Ga", 0.5001, 0.8335, 0.5373], ["Ga", 0.5008, 0.3338, 0.537], ["Ga", 0.6676, 0.6676, 0.5374], ["Ga", 0.8343, 0.9999, 0.5373], ["Ga", 0.6664, 0.1667, 0.5371], ["Ga", 0.8328, 0.4994, 0.537], ["Ga", 0.0012, 0.8332, 0.5373], ["Ga", 0.9982, 0.3335, 0.5362], ["N", 0.0, 0.5, 0.5237], ["N", 0.1667, 0.8333, 0.5237], ["N", 0.0, 0.0, 0.5237], ["N", 0.1667, 0.3333, 0.5237], ["N", 0.3333, 0.6667, 0.5237], ["N", 0.3333, 0.1667, 0.5237], ["N", 0.5, 0.5, 0.5237], ["N", 0.6667, 0.8333, 0.5237], ["N", 0.5, 0.0, 0.5237], ["N", 0.6667, 0.3333, 0.5237], ["N", 0.8333, 0.6667, 0.5237], ["N", 0.8333, 0.1667, 0.5237], ["Ga", 0.0, 0.5, 0.4824], ["Ga", 0.1667, 0.8333, 0.4824], ["Ga", 0.0, 0.0, 0.4824], ["Ga", 0.1667, 0.3333, 0.4824], ["Ga", 0.3333, 0.6667, 0.4824], ["Ga", 0.3333, 0.1667, 0.4824], ["Ga", 0.5, 0.5, 0.4824], ["Ga", 0.6667, 0.8333, 0.4824], ["Ga", 0.5, 0.0, 0.4824], ["Ga", 0.6667, 0.3333, 0.4824], ["Ga", 0.8333, 0.6667, 0.4824], ["Ga", 0.8333, 0.1667, 0.4824], ["N", 0.1667, 0.6667, 0.4689], ["N", 0.3333, 1.0, 0.4689], ["N", 0.1667, 0.1667, 0.4689], ["N", 0.3333, 0.5, 0.4689], ["N", 0.5, 0.8333, 0.4689], ["N", 0.5, 0.3333, 0.4689], ["N", 0.6667, 0.6667, 0.4689], ["N", 0.8333, 1.0, 0.4689], ["N", 0.6667, 0.1667, 0.4689], ["N", 0.8333, 0.5, 0.4689], ["N", 0.0, 0.8333, 0.4689], ["N", 1.0, 0.3333, 0.4689], ["Ga", 0.1667, 0.6667, 0.4276], ["Ga", 0.3333, 1.0, 0.4276], ["Ga", 0.1667, 0.1667, 0.4276], ["Ga", 0.3333, 0.5, 0.4276], ["Ga", 0.5, 0.8333, 0.4276], ["Ga", 0.5, 0.3333, 0.4276], ["Ga", 0.6667, 0.6667, 0.4276], ["Ga", 0.8333, 1.0, 0.4276], ["Ga", 0.6667, 0.1667, 0.4276], ["Ga", 0.8333, 0.5, 0.4276], ["Ga", 0.0, 0.8333, 0.4276], ["Ga", 1.0, 0.3333, 0.4276], ["N", 0.0, 0.5, 0.4141], ["N", 0.1667, 0.8333, 0.4141], ["N", 0.0, 0.0, 0.4141], ["N", 0.1667, 0.3333, 0.4141], ["N", 0.3333, 0.6667, 0.4141], ["N", 0.3333, 0.1667, 0.4141], ["N", 0.5, 0.5, 0.4141], ["N", 0.6667, 0.8333, 0.4141], ["N", 0.5, 0.0, 0.4141], ["N", 0.6667, 0.3333, 0.4141], ["N", 0.8333, 0.6667, 0.4141], ["N", 0.8333, 0.1667, 0.4141], ["Ga", 0.0, 0.5, 0.3728], ["Ga", 0.1667, 0.8333, 0.3728], ["Ga", 0.0, 0.0, 0.3728], ["Ga", 0.1667, 0.3333, 0.3728], ["Ga", 0.3333, 0.6667, 0.3728], ["Ga", 0.3333, 0.1667, 0.3728], ["Ga", 0.5, 0.5, 0.3728], ["Ga", 0.6667, 0.8333, 0.3728], ["Ga", 0.5, 0.0, 0.3728], ["Ga", 0.6667, 0.3333, 0.3728], ["Ga", 0.8333, 0.6667, 0.3728], ["Ga", 0.8333, 0.1667, 0.3728], ["N", 0.1667, 0.6667, 0.3593], ["N", 0.3333, 1.0, 0.3593], ["N", 0.1667, 0.1667, 0.3593], ["N", 0.3333, 0.5, 0.3593], ["N", 0.5, 0.8333, 0.3593], ["N", 0.5, 0.3333, 0.3593], ["N", 0.6667, 0.6667, 0.3593], ["N", 0.8333, 1.0, 0.3593], ["N", 0.6667, 0.1667, 0.3593], ["N", 0.8333, 0.5, 0.3593], ["N", 0.0, 0.8333, 0.3593], ["N", 1.0, 0.3333, 0.3593], ["H", 0.3333, 1.0, 0.3378], ["H", 0.1667, 0.1667, 0.3378], ["H", 0.3333, 0.5, 0.3378], ["H", 0.5, 0.8333, 0.3378], ["H", 0.6667, 0.6667, 0.3378], ["H", 0.6667, 0.1667, 0.3378], ["H", 0.8333, 0.5, 0.3378], ["H", 0.0, 0.8333, 0.3378], ["H", 1.0, 0.3333, 0.3378], ["Ga", 0.0049, 0.4972, 0.0017], ["Ga", 0.1656, 0.8273, 1.0], ["Ga", 0.0016, 0.0054, 0.9999], ["Ga", 0.1707, 0.3349, 0.0032], ["Ga", 0.3359, 0.6658, 0.0027], ["Ga", 0.3406, 0.1608, 0.9984], ["Ga", 0.4907, 0.4883, 0.0002], ["Ga", 0.6678, 0.8292, 0.9982], ["Ga", 0.4998, 0.9986, 0.9982], ["Ga", 0.6736, 0.3404, 0.9988], ["Ga", 0.838, 0.667, 0.9991], ["Ga", 0.8227, 0.1569, 1.0], ["N", 0.1677, 0.6645, 0.0146], ["N", 0.333, 0.9934, 0.013], ["N", 0.1739, 0.1663, 0.0129], ["N", 0.3349, 0.5002, 0.0157], ["N", 0.5056, 0.836, 0.0131], ["N", 0.5026, 0.3283, 0.0133], ["N", 0.6655, 0.6601, 0.0113], ["N", 0.8309, 0.9958, 0.0133], ["N", 0.663, 0.1675, 0.0125], ["N", 0.8397, 0.5035, 0.0135], ["N", 0.0006, 0.8355, 0.0128], ["N", 0.9951, 0.3245, 0.014], ["Ga", 0.1667, 0.6667, 0.0554], ["Ga", 0.3337, 0.9994, 0.0544], ["Ga", 0.1682, 0.166, 0.0546], ["Ga", 0.3341, 0.5003, 0.056], ["Ga", 0.5017, 0.8348, 0.0545], ["Ga", 0.5003, 0.3322, 0.0545], ["Ga", 0.6666, 0.666, 0.0539], ["Ga", 0.8329, 0.9993, 0.0546], ["Ga", 0.6658, 0.1669, 0.0543], ["Ga", 0.8338, 0.5005, 0.0548], ["Ga", 0.0, 0.8335, 0.0544], ["Ga", 0.9988, 0.3318, 0.0552], ["N", 0.0, 0.5, 0.0683], ["N", 0.1667, 0.8333, 0.0683], ["N", 0.0, 0.0, 0.0683], ["N", 0.1667, 0.3333, 0.0683], ["N", 0.3333, 0.6667, 0.0683], ["N", 0.3333, 0.1667, 0.0683], ["N", 0.5, 0.5, 0.0683], ["N", 0.6667, 0.8333, 0.0683], ["N", 0.5, 0.0, 0.0683], ["N", 0.6667, 0.3333, 0.0683], ["N", 0.8333, 0.6667, 0.0683], ["N", 0.8333, 0.1667, 0.0683], ["Ga", 0.0, 0.5, 0.1096], ["Ga", 0.1667, 0.8333, 0.1096], ["Ga", 0.0, 0.0, 0.1096], ["Ga", 0.1667, 0.3333, 0.1096], ["Ga", 0.3333, 0.6667, 0.1096], ["Ga", 0.3333, 0.1667, 0.1096], ["Ga", 0.5, 0.5, 0.1096], ["Ga", 0.6667, 0.8333, 0.1096], ["Ga", 0.5, 0.0, 0.1096], ["Ga", 0.6667, 0.3333, 0.1096], ["Ga", 0.8333, 0.6667, 0.1096], ["Ga", 0.8333, 0.1667, 0.1096], ["N", 0.1667, 0.6667, 0.1231], ["N", 0.3333, 1.0, 0.1231], ["N", 0.1667, 0.1667, 0.1231], ["N", 0.3333, 0.5, 0.1231], ["N", 0.5, 0.8333, 0.1231], ["N", 0.5, 0.3333, 0.1231], ["N", 0.6667, 0.6667, 0.1231], ["N", 0.8333, 1.0, 0.1231], ["N", 0.6667, 0.1667, 0.1231], ["N", 0.8333, 0.5, 0.1231], ["N", 0.0, 0.8333, 0.1231], ["N", 1.0, 0.3333, 0.1231], ["Ga", 0.1667, 0.6667, 0.1644], ["Ga", 0.3333, 1.0, 0.1644], ["Ga", 0.1667, 0.1667, 0.1644], ["Ga", 0.3333, 0.5, 0.1644], ["Ga", 0.5, 0.8333, 0.1644], ["Ga", 0.5, 0.3333, 0.1644], ["Ga", 0.6667, 0.6667, 0.1644], ["Ga", 0.8333, 1.0, 0.1644], ["Ga", 0.6667, 0.1667, 0.1644], ["Ga", 0.8333, 0.5, 0.1644], ["Ga", 0.0, 0.8333, 0.1644], ["Ga", 1.0, 0.3333, 0.1644], ["N", 0.0, 0.5, 0.1779], ["N", 0.1667, 0.8333, 0.1779], ["N", 0.0, 0.0, 0.1779], ["N", 0.1667, 0.3333, 0.1779], ["N", 0.3333, 0.6667, 0.1779], ["N", 0.3333, 0.1667, 0.1779], ["N", 0.5, 0.5, 0.1779], ["N", 0.6667, 0.8333, 0.1779], ["N", 0.5, 0.0, 0.1779], ["N", 0.6667, 0.3333, 0.1779], ["N", 0.8333, 0.6667, 0.1779], ["N", 0.8333, 0.1667, 0.1779], ["Ga", 0.0, 0.5, 0.2192], ["Ga", 0.1667, 0.8333, 0.2192], ["Ga", 0.0, 0.0, 0.2192], ["Ga", 0.1667, 0.3333, 0.2192], ["Ga", 0.3333, 0.6667, 0.2192], ["Ga", 0.3333, 0.1667, 0.2192], ["Ga", 0.5, 0.5, 0.2192], ["Ga", 0.6667, 0.8333, 0.2192], ["Ga", 0.5, 0.0, 0.2192], ["Ga", 0.6667, 0.3333, 0.2192], ["Ga", 0.8333, 0.6667, 0.2192], ["Ga", 0.8333, 0.1667, 0.2192], ["N", 0.1667, 0.6667, 0.2327], ["N", 0.3333, 1.0, 0.2327], ["N", 0.1667, 0.1667, 0.2327], ["N", 0.3333, 0.5, 0.2327], ["N", 0.5, 0.8333, 0.2327], ["N", 0.5, 0.3333, 0.2327], ["N", 0.6667, 0.6667, 0.2327], ["N", 0.8333, 1.0, 0.2327], ["N", 0.6667, 0.1667, 0.2327], ["N", 0.8333, 0.5, 0.2327], ["N", 0.0, 0.8333, 0.2327], ["N", 1.0, 0.3333, 0.2327], ["H", 0.3333, 1.0, 0.2542], ["H", 0.1667, 0.1667, 0.2542], ["H", 0.3333, 0.5, 0.2542], ["H", 0.5, 0.8333, 0.2542], ["H", 0.6667, 0.6667, 0.2542], ["H", 0.6667, 0.1667, 0.2542], ["H", 0.8333, 0.5, 0.2542], ["H", 0.0, 0.8333, 0.2542], ["H", 1.0, 0.3333, 0.2542], ["Zn", 0.0813, 0.223, 0.8766], ["O", 0.3236, 0.2354, 0.6281], ["O", 0.1132, 0.8468, 0.8529], ["O", 0.0058, 0.9702, 0.6318], ["La", 0.814, 0.7586, 0.8584], ["La", 0.3801, 0.9758, 0.8443], ["O", 0.6363, 0.4098, 0.9045], ["O", 0.343, 0.6702, 0.9643], ["Zn", 0.346, 0.1882, 0.7878], ["O", 0.8379, 0.166, 0.6295], ["O", 0.665, 0.8214, 0.9584], ["O", 0.5819, 0.5059, 0.7456], ["Zn", 0.395, 0.0021, 0.7187], ["O", 0.2356, 0.268, 0.7781], ["La", 0.9479, 0.1321, 0.7656], ["O", 0.7496, 0.0396, 0.7951], ["O", 0.6558, 0.3204, 0.6313], ["O", 0.5418, 0.5248, 0.6318], ["O", 0.6771, 0.8539, 0.6318], ["La", 0.8364, 0.9959, 0.9233], ["O", 0.2462, 0.9651, 0.6912], ["O", 0.9857, 0.5198, 0.906], ["O", 0.9276, 0.66, 0.7586], ["O", 0.2331, 0.215, 0.8587], ["Zn", 0.5007, 0.8255, 0.9467], ["O", 0.4262, 0.1063, 0.8886], ["O", 0.0216, 0.321, 0.7968], ["La", 0.1857, 0.0962, 0.7221], ["O", 0.9401, 0.0194, 0.8706], ["La", 0.9596, 0.4757, 0.7733], ["La", 0.2229, 0.3847, 0.8208], ["O", 0.4488, 0.4441, 0.9627], ["O", 0.1108, 0.6565, 0.8041], ["O", 0.999, 0.019, 0.9608], ["Zn", 0.8298, 0.3197, 0.6452], ["O", 0.5806, 0.5842, 0.8499], ["Zn", 0.6874, 0.3476, 0.8215], ["La", 0.2594, 0.2508, 0.9355], ["O", 0.8348, 0.5092, 0.8371], ["O", 0.053, 0.2692, 0.9149], ["O", 0.1571, 0.5371, 0.7415], ["O", 0.4961, 0.3401, 0.8126], ["O", 0.1911, 0.8225, 0.6319], ["Zn", 0.5958, 0.4301, 0.7793], ["La", 0.2136, 0.5454, 0.9292], ["La", 0.8206, 0.7451, 0.7306], ["O", 0.5452, 0.1141, 0.6928], ["O", 0.7068, 0.336, 0.7782], ["La", 0.0319, 0.397, 0.7015], ["O", 0.1149, 0.9803, 0.9135], ["O", 0.3046, 0.0148, 0.803], ["O", 0.9898, 0.4951, 0.6305], ["O", 0.3894, 0.4727, 0.9032], ["O", 0.8562, 0.6765, 0.958], ["O", 0.4567, 0.873, 0.8069], ["La", 0.6153, 0.3507, 0.7141], ["Zn", 0.0139, 0.8618, 0.9477], ["Zn", 0.298, 0.6909, 0.8044], ["Zn", 0.1681, 0.6317, 0.6452], ["La", 0.3348, 0.4687, 0.7466], ["O", 0.142, 0.6481, 0.6853], ["Zn", 0.2708, 0.6972, 0.7171], ["O", 0.8028, 0.1465, 0.9598], ["O", 0.0179, 0.4838, 0.9625], ["Zn", 0.7016, 0.7054, 0.6406], ["O", 0.3733, 0.5759, 0.7898], ["O", 0.6939, 0.9539, 0.6918], ["Zn", 0.1202, 0.0068, 0.8726], ["O", 0.8421, 0.663, 0.6304], ["O", 0.4225, 0.8626, 0.7357], ["La", 0.4989, 0.8429, 0.6614], ["La", 0.4026, 0.1148, 0.6549], ["O", 0.1316, 0.2716, 0.7244], ["Zn", 0.9822, 0.2921, 0.9544], ["La", 0.5645, 0.0739, 0.779], ["La", 0.9165, 0.063, 0.6617], ["O", 0.17, 0.3505, 0.9644], ["O", 0.7072, 0.7692, 0.9018], ["La", 0.4852, 0.3581, 0.868], ["O", 0.8456, 0.8114, 0.8116], ["O", 0.1477, 0.8082, 0.9611], ["La", 0.4808, 0.6937, 0.8753], ["O", 0.4158, 0.2968, 0.6891], ["O", 0.423, 0.6484, 0.7004], ["Zn", 0.9224, 0.3291, 0.8956], ["O", 0.3378, 0.6405, 0.632], ["O", 0.353, 0.1392, 0.9591], ["O", 0.8087, 0.326, 0.6854], ["O", 0.84, 0.2249, 0.7374], ["La", 0.7934, 0.1068, 0.8436], ["O", 0.6903, 0.8287, 0.7517], ["O", 0.7585, 0.1488, 0.8963], ["La", 0.628, 0.5766, 0.9346], ["La", 0.3398, 0.4191, 0.6609], ["Zn", 0.894, 0.5306, 0.9429], ["La", 0.625, 0.2108, 0.9269], ["La", 0.3002, 0.9375, 0.9265], ["O", 0.4989, 0.9974, 0.6304], ["La", 0.0525, 0.8371, 0.7941], ["O", 0.6579, 0.8695, 0.8476], ["O", 0.023, 0.961, 0.7557], ["O", 0.2771, 0.6108, 0.8455], ["Zn", 0.7224, 0.1351, 0.7049], ["Zn", 0.7096, 0.4858, 0.6519], ["O", 0.6071, 0.1519, 0.8298], ["La", 0.0496, 0.5869, 0.8542], ["O", 0.706, 0.3822, 0.9602], ["O", 0.5, 0.9946, 0.9581], ["O", 0.1041, 0.3049, 0.6649], ["O", 0.751, 0.5774, 0.6875], ["La", 0.0289, 0.7884, 0.667], ["O", 0.3806, 0.7784, 0.91], ["O", 0.9687, 0.9229, 0.695], ["La", 0.6224, 0.7823, 0.8003], ["O", 0.0117, 0.3371, 0.8579], ["O", 0.4176, 0.151, 0.7464], ["Zn", 0.5693, 0.8205, 0.723]]}, "structure_after_r2scan": {"lattice_angstrom": [[9.567, 5.524, 0.0], [-9.567, 5.524, 0.0], [0.0, 0.0, 47.393]], "sites_fractional": [["Ga", 0.9977, 0.5005, 0.5916], ["Ga", 0.1703, 0.8351, 0.5922], ["Ga", 0.9995, 0.9928, 0.5936], ["Ga", 0.1627, 0.3298, 0.5844], ["Ga", 0.3319, 0.6614, 0.593], ["Ga", 0.3298, 0.1746, 0.5922], ["Ga", 0.5059, 0.5024, 0.5934], ["Ga", 0.6699, 0.8327, 0.5939], ["Ga", 0.4992, 0.0003, 0.5931], ["Ga", 0.6647, 0.3327, 0.5923], ["Ga", 0.8377, 0.6659, 0.5924], ["Ga", 0.8275, 0.161, 0.5901], ["N", 0.1683, 0.6651, 0.5786], ["N", 0.3343, 0.0066, 0.5794], ["N", 0.16, 0.1617, 0.5775], ["N", 0.3342, 0.4966, 0.5788], ["N", 0.5, 0.8307, 0.5801], ["N", 0.5004, 0.3359, 0.5784], ["N", 0.6705, 0.6685, 0.579], ["N", 0.8343, 0.9963, 0.5788], ["N", 0.6628, 0.1655, 0.5778], ["N", 0.8315, 0.4979, 0.578], ["N", 0.0025, 0.8311, 0.5783], ["N", 0.9967, 0.3321, 0.5779], ["Ga", 0.1671, 0.6669, 0.5375], ["Ga", 0.3338, 0.001, 0.5379], ["Ga", 0.1656, 0.1637, 0.5363], ["Ga", 0.3358, 0.5017, 0.5368], ["Ga", 0.5008, 0.8336, 0.5382], ["Ga", 0.5006, 0.334, 0.5375], ["Ga", 0.6678, 0.6675, 0.5379], ["Ga", 0.8334, 0.9985, 0.5376], ["Ga", 0.6651, 0.1666, 0.5372], ["Ga", 0.8324, 0.4999, 0.5373], ["Ga", 0.0002, 0.8327, 0.5375], ["Ga", 0.9979, 0.3335, 0.5363], ["N", 0.0, 0.5, 0.5237], ["N", 0.1667, 0.8333, 0.5237], ["N", 0.0, 0.0, 0.5237], ["N", 0.1667, 0.3333, 0.5237], ["N", 0.3333, 0.6667, 0.5237], ["N", 0.3333, 0.1667, 0.5237], ["N", 0.5, 0.5, 0.5237], ["N", 0.6667, 0.8333, 0.5237], ["N", 0.5, 0.0, 0.5237], ["N", 0.6667, 0.3333, 0.5237], ["N", 0.8333, 0.6667, 0.5237], ["N", 0.8333, 0.1667, 0.5237], ["Ga", 0.0, 0.5, 0.4824], ["Ga", 0.1667, 0.8333, 0.4824], ["Ga", 0.0, 0.0, 0.4824], ["Ga", 0.1667, 0.3333, 0.4824], ["Ga", 0.3333, 0.6667, 0.4824], ["Ga", 0.3333, 0.1667, 0.4824], ["Ga", 0.5, 0.5, 0.4824], ["Ga", 0.6667, 0.8333, 0.4824], ["Ga", 0.5, 0.0, 0.4824], ["Ga", 0.6667, 0.3333, 0.4824], ["Ga", 0.8333, 0.6667, 0.4824], ["Ga", 0.8333, 0.1667, 0.4824], ["N", 0.1667, 0.6667, 0.4689], ["N", 0.3333, 1.0, 0.4689], ["N", 0.1667, 0.1667, 0.4689], ["N", 0.3333, 0.5, 0.4689], ["N", 0.5, 0.8333, 0.4689], ["N", 0.5, 0.3333, 0.4689], ["N", 0.6667, 0.6667, 0.4689], ["N", 0.8333, 1.0, 0.4689], ["N", 0.6667, 0.1667, 0.4689], ["N", 0.8333, 0.5, 0.4689], ["N", 0.0, 0.8333, 0.4689], ["N", 1.0, 0.3333, 0.4689], ["Ga", 0.1667, 0.6667, 0.4276], ["Ga", 0.3333, 1.0, 0.4276], ["Ga", 0.1667, 0.1667, 0.4276], ["Ga", 0.3333, 0.5, 0.4276], ["Ga", 0.5, 0.8333, 0.4276], ["Ga", 0.5, 0.3333, 0.4276], ["Ga", 0.6667, 0.6667, 0.4276], ["Ga", 0.8333, 1.0, 0.4276], ["Ga", 0.6667, 0.1667, 0.4276], ["Ga", 0.8333, 0.5, 0.4276], ["Ga", 0.0, 0.8333, 0.4276], ["Ga", 1.0, 0.3333, 0.4276], ["N", 0.0, 0.5, 0.4141], ["N", 0.1667, 0.8333, 0.4141], ["N", 0.0, 0.0, 0.4141], ["N", 0.1667, 0.3333, 0.4141], ["N", 0.3333, 0.6667, 0.4141], ["N", 0.3333, 0.1667, 0.4141], ["N", 0.5, 0.5, 0.4141], ["N", 0.6667, 0.8333, 0.4141], ["N", 0.5, 0.0, 0.4141], ["N", 0.6667, 0.3333, 0.4141], ["N", 0.8333, 0.6667, 0.4141], ["N", 0.8333, 0.1667, 0.4141], ["Ga", 0.0, 0.5, 0.3728], ["Ga", 0.1667, 0.8333, 0.3728], ["Ga", 0.0, 0.0, 0.3728], ["Ga", 0.1667, 0.3333, 0.3728], ["Ga", 0.3333, 0.6667, 0.3728], ["Ga", 0.3333, 0.1667, 0.3728], ["Ga", 0.5, 0.5, 0.3728], ["Ga", 0.6667, 0.8333, 0.3728], ["Ga", 0.5, 0.0, 0.3728], ["Ga", 0.6667, 0.3333, 0.3728], ["Ga", 0.8333, 0.6667, 0.3728], ["Ga", 0.8333, 0.1667, 0.3728], ["N", 0.1667, 0.6667, 0.3593], ["N", 0.3333, 1.0, 0.3593], ["N", 0.1667, 0.1667, 0.3593], ["N", 0.3333, 0.5, 0.3593], ["N", 0.5, 0.8333, 0.3593], ["N", 0.5, 0.3333, 0.3593], ["N", 0.6667, 0.6667, 0.3593], ["N", 0.8333, 1.0, 0.3593], ["N", 0.6667, 0.1667, 0.3593], ["N", 0.8333, 0.5, 0.3593], ["N", 0.0, 0.8333, 0.3593], ["N", 1.0, 0.3333, 0.3593], ["H", 0.3333, 1.0, 0.3378], ["H", 0.1667, 0.1667, 0.3378], ["H", 0.3333, 0.5, 0.3378], ["H", 0.5, 0.8333, 0.3378], ["H", 0.6667, 0.6667, 0.3378], ["H", 0.6667, 0.1667, 0.3378], ["H", 0.8333, 0.5, 0.3378], ["H", 0.0, 0.8333, 0.3378], ["H", 1.0, 0.3333, 0.3378], ["Ga", 0.003, 0.4993, 0.0018], ["Ga", 0.1619, 0.8288, 0.0002], ["Ga", 0.9982, 0.0063, 0.0], ["Ga", 0.1697, 0.337, 0.0025], ["Ga", 0.3346, 0.6678, 0.0024], ["Ga", 0.3361, 0.1638, 0.9981], ["Ga", 0.4908, 0.4912, 0.0002], ["Ga", 0.6652, 0.8328, 0.9981], ["Ga", 0.4977, 0.002, 0.9986], ["Ga", 0.672, 0.3412, 0.9992], ["Ga", 0.8343, 0.6687, 0.9994], ["Ga", 0.8221, 0.1591, 1.0], ["N", 0.1666, 0.6666, 0.0146], ["N", 0.33, 0.9963, 0.0129], ["N", 0.1709, 0.168, 0.013], ["N", 0.3339, 0.5019, 0.0155], ["N", 0.5033, 0.8385, 0.0133], ["N", 0.5006, 0.3298, 0.0133], ["N", 0.6632, 0.6634, 0.0117], ["N", 0.8283, 0.9975, 0.0137], ["N", 0.6622, 0.1691, 0.013], ["N", 0.8379, 0.5054, 0.0137], ["N", 0.9977, 0.8365, 0.0132], ["N", 0.9946, 0.3269, 0.0139], ["Ga", 0.1667, 0.667, 0.0553], ["Ga", 0.3333, 0.9998, 0.0542], ["Ga", 0.1678, 0.1664, 0.0544], ["Ga", 0.3338, 0.5004, 0.0557], ["Ga", 0.5015, 0.8351, 0.0544], ["Ga", 0.4999, 0.3323, 0.0543], ["Ga", 0.6662, 0.6665, 0.0538], ["Ga", 0.8324, 0.9995, 0.0546], ["Ga", 0.6657, 0.167, 0.0543], ["Ga", 0.8336, 0.5008, 0.0547], ["Ga", 0.9995, 0.8337, 0.0544], ["Ga", 0.9988, 0.332, 0.055], ["N", 0.0, 0.5, 0.0683], ["N", 0.1667, 0.8333, 0.0683], ["N", 0.0, 0.0, 0.0683], ["N", 0.1667, 0.3333, 0.0683], ["N", 0.3333, 0.6667, 0.0683], ["N", 0.3333, 0.1667, 0.0683], ["N", 0.5, 0.5, 0.0683], ["N", 0.6667, 0.8333, 0.0683], ["N", 0.5, 0.0, 0.0683], ["N", 0.6667, 0.3333, 0.0683], ["N", 0.8333, 0.6667, 0.0683], ["N", 0.8333, 0.1667, 0.0683], ["Ga", 0.0, 0.5, 0.1096], ["Ga", 0.1667, 0.8333, 0.1096], ["Ga", 0.0, 0.0, 0.1096], ["Ga", 0.1667, 0.3333, 0.1096], ["Ga", 0.3333, 0.6667, 0.1096], ["Ga", 0.3333, 0.1667, 0.1096], ["Ga", 0.5, 0.5, 0.1096], ["Ga", 0.6667, 0.8333, 0.1096], ["Ga", 0.5, 0.0, 0.1096], ["Ga", 0.6667, 0.3333, 0.1096], ["Ga", 0.8333, 0.6667, 0.1096], ["Ga", 0.8333, 0.1667, 0.1096], ["N", 0.1667, 0.6667, 0.1231], ["N", 0.3333, 1.0, 0.1231], ["N", 0.1667, 0.1667, 0.1231], ["N", 0.3333, 0.5, 0.1231], ["N", 0.5, 0.8333, 0.1231], ["N", 0.5, 0.3333, 0.1231], ["N", 0.6667, 0.6667, 0.1231], ["N", 0.8333, 1.0, 0.1231], ["N", 0.6667, 0.1667, 0.1231], ["N", 0.8333, 0.5, 0.1231], ["N", 0.0, 0.8333, 0.1231], ["N", 1.0, 0.3333, 0.1231], ["Ga", 0.1667, 0.6667, 0.1644], ["Ga", 0.3333, 1.0, 0.1644], ["Ga", 0.1667, 0.1667, 0.1644], ["Ga", 0.3333, 0.5, 0.1644], ["Ga", 0.5, 0.8333, 0.1644], ["Ga", 0.5, 0.3333, 0.1644], ["Ga", 0.6667, 0.6667, 0.1644], ["Ga", 0.8333, 1.0, 0.1644], ["Ga", 0.6667, 0.1667, 0.1644], ["Ga", 0.8333, 0.5, 0.1644], ["Ga", 0.0, 0.8333, 0.1644], ["Ga", 1.0, 0.3333, 0.1644], ["N", 0.0, 0.5, 0.1779], ["N", 0.1667, 0.8333, 0.1779], ["N", 0.0, 0.0, 0.1779], ["N", 0.1667, 0.3333, 0.1779], ["N", 0.3333, 0.6667, 0.1779], ["N", 0.3333, 0.1667, 0.1779], ["N", 0.5, 0.5, 0.1779], ["N", 0.6667, 0.8333, 0.1779], ["N", 0.5, 0.0, 0.1779], ["N", 0.6667, 0.3333, 0.1779], ["N", 0.8333, 0.6667, 0.1779], ["N", 0.8333, 0.1667, 0.1779], ["Ga", 0.0, 0.5, 0.2192], ["Ga", 0.1667, 0.8333, 0.2192], ["Ga", 0.0, 0.0, 0.2192], ["Ga", 0.1667, 0.3333, 0.2192], ["Ga", 0.3333, 0.6667, 0.2192], ["Ga", 0.3333, 0.1667, 0.2192], ["Ga", 0.5, 0.5, 0.2192], ["Ga", 0.6667, 0.8333, 0.2192], ["Ga", 0.5, 0.0, 0.2192], ["Ga", 0.6667, 0.3333, 0.2192], ["Ga", 0.8333, 0.6667, 0.2192], ["Ga", 0.8333, 0.1667, 0.2192], ["N", 0.1667, 0.6667, 0.2327], ["N", 0.3333, 1.0, 0.2327], ["N", 0.1667, 0.1667, 0.2327], ["N", 0.3333, 0.5, 0.2327], ["N", 0.5, 0.8333, 0.2327], ["N", 0.5, 0.3333, 0.2327], ["N", 0.6667, 0.6667, 0.2327], ["N", 0.8333, 1.0, 0.2327], ["N", 0.6667, 0.1667, 0.2327], ["N", 0.8333, 0.5, 0.2327], ["N", 0.0, 0.8333, 0.2327], ["N", 1.0, 0.3333, 0.2327], ["H", 0.3333, 1.0, 0.2542], ["H", 0.1667, 0.1667, 0.2542], ["H", 0.3333, 0.5, 0.2542], ["H", 0.5, 0.8333, 0.2542], ["H", 0.6667, 0.6667, 0.2542], ["H", 0.6667, 0.1667, 0.2542], ["H", 0.8333, 0.5, 0.2542], ["H", 0.0, 0.8333, 0.2542], ["H", 1.0, 0.3333, 0.2542], ["Zn", 0.068, 0.2403, 0.8757], ["O", 0.3179, 0.2212, 0.6293], ["O", 0.0851, 0.8612, 0.8509], ["O", 0.0061, 0.9778, 0.6318], ["La", 0.7973, 0.7823, 0.8558], ["La", 0.3509, 0.9951, 0.8463], ["O", 0.5955, 0.4076, 0.906], ["O", 0.3429, 0.6759, 0.9643], ["Zn", 0.3209, 0.2155, 0.7866], ["O", 0.8097, 0.15, 0.6279], ["O", 0.6582, 0.829, 0.9584], ["O", 0.5799, 0.5521, 0.7466], ["Zn", 0.3923, 0.0414, 0.7207], ["O", 0.207, 0.2922, 0.7767], ["La", 0.9163, 0.139, 0.7678], ["O", 0.718, 0.0668, 0.7954], ["O", 0.6633, 0.3304, 0.6314], ["O", 0.515, 0.5266, 0.6317], ["O", 0.6792, 0.8337, 0.634], ["La", 0.8354, 0.0076, 0.9236], ["O", 0.2563, 0.0032, 0.691], ["O", 0.9719, 0.5333, 0.9065], ["O", 0.9173, 0.685, 0.7568], ["O", 0.2265, 0.233, 0.8608], ["Zn", 0.4947, 0.8369, 0.9462], ["O", 0.4025, 0.1104, 0.8901], ["O", 0.9919, 0.3366, 0.7974], ["La", 0.1794, 0.1311, 0.7219], ["O", 0.927, 0.0394, 0.8702], ["La", 0.9504, 0.4974, 0.7705], ["La", 0.1982, 0.4042, 0.82], ["O", 0.4529, 0.4527, 0.9626], ["O", 0.0836, 0.6681, 0.8043], ["O", 0.9845, 0.014, 0.9614], ["Zn", 0.8347, 0.3129, 0.6441], ["O", 0.5581, 0.6007, 0.8495], ["Zn", 0.6794, 0.3733, 0.8189], ["La", 0.2742, 0.2791, 0.9327], ["O", 0.7998, 0.529, 0.8408], ["O", 0.0508, 0.2895, 0.9145], ["O", 0.1501, 0.5657, 0.7399], ["O", 0.4787, 0.3623, 0.8103], ["O", 0.183, 0.8256, 0.6303], ["Zn", 0.5847, 0.4617, 0.779], ["La", 0.2061, 0.5609, 0.9289], ["La", 0.8175, 0.7846, 0.7313], ["O", 0.5611, 0.1699, 0.701], ["O", 0.6947, 0.3631, 0.7765], ["La", 0.0406, 0.4288, 0.6984], ["O", 0.0889, 0.9715, 0.9129], ["O", 0.2872, 0.0423, 0.8025], ["O", 0.986, 0.4943, 0.6303], ["O", 0.3806, 0.5066, 0.9053], ["O", 0.8421, 0.6753, 0.9586], ["O", 0.4322, 0.8938, 0.8111], ["La", 0.6128, 0.3956, 0.7156], ["Zn", 0.9985, 0.8585, 0.9473], ["Zn", 0.2744, 0.7113, 0.8076], ["Zn", 0.1594, 0.6472, 0.6444], ["La", 0.3344, 0.5095, 0.7463], ["O", 0.1438, 0.678, 0.6845], ["Zn", 0.268, 0.7352, 0.718], ["O", 0.8045, 0.1504, 0.9605], ["O", 0.0132, 0.4876, 0.9628], ["Zn", 0.6844, 0.6703, 0.6494], ["O", 0.3542, 0.6023, 0.7916], ["O", 0.681, 0.987, 0.6908], ["Zn", 0.0997, 0.0208, 0.8732], ["O", 0.8452, 0.6653, 0.6315], ["O", 0.4124, 0.9013, 0.7399], ["La", 0.4941, 0.8266, 0.6597], ["La", 0.4414, 0.1486, 0.6571], ["O", 0.1828, 0.3375, 0.7152], ["Zn", 0.9816, 0.2989, 0.9538], ["La", 0.5225, 0.0944, 0.7821], ["La", 0.8936, 0.0563, 0.6606], ["O", 0.1701, 0.3543, 0.9639], ["O", 0.6965, 0.7877, 0.9005], ["La", 0.4815, 0.3772, 0.8646], ["O", 0.828, 0.8384, 0.8081], ["O", 0.1349, 0.8081, 0.9617], ["La", 0.4646, 0.7143, 0.8744], ["O", 0.4258, 0.3254, 0.6878], ["O", 0.424, 0.6971, 0.7043], ["Zn", 0.9139, 0.3431, 0.8965], ["O", 0.3188, 0.6324, 0.6322], ["O", 0.3423, 0.1486, 0.9587], ["O", 0.8145, 0.3795, 0.6818], ["O", 0.8724, 0.2683, 0.7333], ["La", 0.7699, 0.13, 0.8448], ["O", 0.6988, 0.8873, 0.7514], ["O", 0.7478, 0.1637, 0.8969], ["La", 0.62, 0.5991, 0.9332], ["La", 0.3109, 0.397, 0.6585], ["Zn", 0.8848, 0.5326, 0.944], ["La", 0.6087, 0.218, 0.9265], ["La", 0.2859, 0.9477, 0.9279], ["O", 0.491, 0.9943, 0.6318], ["La", 0.0389, 0.8578, 0.7938], ["O", 0.6483, 0.8904, 0.8464], ["O", 0.0144, 0.9904, 0.7557], ["O", 0.2492, 0.6277, 0.8475], ["Zn", 0.7304, 0.1707, 0.7058], ["Zn", 0.7791, 0.5004, 0.6557], ["O", 0.5821, 0.1815, 0.8327], ["La", 0.0212, 0.6002, 0.8549], ["O", 0.7048, 0.379, 0.9609], ["O", 0.4931, 0.0037, 0.9588], ["O", 0.0698, 0.2957, 0.6613], ["O", 0.7424, 0.6163, 0.6852], ["La", 0.0441, 0.8297, 0.6661], ["O", 0.3723, 0.7965, 0.9108], ["O", 0.9694, 0.9519, 0.6957], ["La", 0.603, 0.8126, 0.7991], ["O", 0.9937, 0.3517, 0.8577], ["O", 0.3993, 0.1892, 0.7475], ["Zn", 0.5657, 0.8716, 0.7243]]}, "definitions": "The barrier for holes is the channel's valence edge less the insulator's, and that for electrons is the insulator's conduction edge less the channel's. By our own rule, the glass's valence edge passes over one filled level for every 20 anions, which in oxides usually puts it 0.2 to 0.7 eV under the highest, and with nitrogen can put it further. Its conduction edge passes over up to as many empty levels that are spread over fewer than ten atoms.", "notes_on_the_results": {"known_limit": "Against 12 measured cases on GaN and SiC, ten of this method's conduction edges were within about 0.8 eV, as often high as low. MgO's was about 3 eV too low, and that of an oxide of Al and Ti 1.5 eV too high. So a change in the barrier for electrons between insulators was no better than predicting none. "}, "run_times": ["r²SCAN and HSE06 on the channel's crystal (4 atoms): 11 s on 16 vCPUs (Intel Xeon).", "melt, quench and vibrations of the glass with PET-MAD, 6 runs (108 atoms): 960 to 1,277 s each on 4 vCPUs (Intel Xeon).", "r²SCAN relaxation of the glass in the DFT code, 6 runs (108 atoms): 142 to 634 s each on 16 vCPUs (AMD EPYC).", "levels of the glass in the DFT code, once with HSE06 and twice with dielectric-dependent PBE0, 6 runs (108 atoms): 348 to 656 s each on 16 vCPUs (AMD EPYC, Intel Xeon).", "melt and quench of the insulator on the channel with PET-MAD, 10 runs (285 atoms): 551 to 1,093 s each on 16 vCPUs (Intel Xeon).", "r²SCAN relaxation of the stack in the DFT code, 10 runs (375 atoms): 330 to 702 s each on 16 vCPUs (AMD EPYC, Intel Xeon)."]}